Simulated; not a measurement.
{"case": "Pb in place of Ge or Si at the interface of Ge on Si(110)", "method": "The results below are calculated by density functional theory, and not measured. Each follows the name of its functional. The learned potential PET-MAD relaxed 142 starting structures. From its lowest and displacements of the best, r²SCAN in our DFT code (PAW, 500 eV, Gaussian smearing of 0.1 eV) relaxed 20 to 0.02 eV/Å on a shifted 3×3 k-mesh, and gave the listed sites' values on 9×6. The cell keeps the clean superlattice's size. HSE06, also in our DFT code, ran on the whole cell at r²SCAN's structures. Its value is its difference from r²SCAN on 3×3, added to r²SCAN's. Taking that on 2×2 instead moves the energies and shifts that are given by up to 0.01 eV. Band edges are the bulk crystal's in the same functional, placed in the cell by the potential at its atoms. For the lower density, only each region's lowest site, and any undistorted rival of a distorted one, were relaxed again by r²SCAN in a wider cell, with spin where they had it and values on 4×4. The meshes leave a change of under about 0.03 eV between the densities unresolved. A site has spin only where a moment is given. Nothing has spin–orbit coupling.", "check_against_measurements": "Eight partition energies, of B, P and As between Si or Ge and SiGe and of Be and Zn at junctions on GaAs and InP, were compared with values worked out from measured concentrations, after scaling to the measured alloy where that differed. r²SCAN had the preferred side right in all eight and missed them by 0.05 eV (root mean square), and HSE06 by 0.07 eV, against 0.12 eV for guessing no preference. Arsenic was tested only against Ge, and the values on Si are means over two ordered alloys, of which that with 25% Ge gave P no preference. No measurement tested the segregation energies to the interface itself, the shifts, the offsets, any interstitial, any other dopant or host, or any other sort of junction.", "numerical_checks": "In 13 cases at such junctions, r²SCAN single points in VASP came within 0.02 eV of our DFT code's for one segregation energy each and any shift, and a finer k-mesh moved those by up to 0.02 eV. A longer search found no lower site for that energy. In eight more, with Li, Na, Cu, Br, Tl, Pb, Sc and Cd, r²SCAN in VASP came within 0.03 eV.", "limits": "This is one ordered interface at 0 K, with one dopant atom in each cell. It has no steps, dislocations, vacancies, clusters or second phases, which can dominate a real sample, and nothing tests whether so much of the dopant would dissolve.", "interface": "Calculated figures here are r²SCAN's, unless another method is named. The cell is a coherent (110) superlattice of 27 Å of Si and 29 Å of Ge, in the diamond structure, at r²SCAN's lattice constant of Si (a = 5.444 Å). The Ge is compressed by 4.1% in the plane. In r²SCAN the clean cell has a gap of only 0.04 eV on a k-mesh through Γ, so a small shift of the bands can move charge between the layers. The strained Ge's own valence and conduction bands overlap slightly in r²SCAN. The atoms and the period were relaxed in r²SCAN from the ideal lattice's sites. No intermixed or stepped interface was tried, and there are no dislocations.", "definitions": "The segregation energy is that of the cell with Pb on the lowest site found at the interface, less that with it on the lowest found in one side's interior, both in place of Ge or Si. It is negative where the dopant prefers the interface, which reaches from about 5.0 Å under the boundary to 4.1 Å over it. The boundary is the height at which Si, below, meets Ge. The energies in sites count from that lowest site at the interface. Every cell is neutral and has one dopant, so in an interior too the dopants form a sheet. Its carriers can pass to the other side, 1 to 2 nm away, so that reference isn't a bulk crystal's at a set Fermi level. The shift is the rise that the dopant gives to the bands of Ge against those of Si, from the electrostatic potential at each side's deep atoms, followed along its slope to the boundary. Only one of the cell's two interfaces is doped. An offset is the edge of Ge less that of Si. Pb was also tried as an interstitial, with DFT only where the potential put that near the lowest. Sites that replace different atoms are compared at the chemical potentials that the crystals Si and Ge set.", "dopant_density_in_1e14_per_cm2": 1.59, "segregation_energy_eV": {"from the interior of Si": {"r2SCAN": 0.0, "HSE06": 0.0}, "from the interior of Ge": {"r2SCAN": -0.01, "HSE06": -0.02}}, "band_offset_shift_eV": {"r2SCAN": -0.01, "HSE06": -0.01}, "lowest_site_at_the_interface": {"relaxed_in": "r2SCAN", "place": "the third atomic layer of Si", "sort": "in place of Si", "height_over_the_boundary_A": -4.8, "neighbours": "4 Si at 2.57 to 2.59 Å", "replaces_atom": 67}, "partition_energy_eV": {"inside Ge less inside Si": {"r2SCAN": 0.01, "HSE06": 0.02}}, "band_offsets_eV": {"r2SCAN": {"clean": {"valence": 0.85, "conduction": 0.02}, "doped": {"valence": 0.84, "conduction": 0.01}}, "HSE06": {"clean": {"valence": 0.9, "conduction": -0.02}, "doped": {"valence": 0.89, "conduction": -0.03}}}, "at_a_lower_density_in_r2SCAN": {"dopant_density_in_1e14_per_cm2": 0.8, "segregation_energy_eV": {"from the interior of Si": 0.0, "from the interior of Ge": -0.02}, "band_offset_shift_eV": -0.01, "neighbours_at_the_interface": "4 Si at 2.57 to 2.58 Å"}, "sites": [{"relaxed_in": "r2SCAN", "place": "the interior of Si", "sort": "in place of Si", "height_over_the_boundary_A": -14.4, "neighbours": "4 Si at 2.57 to 2.59 Å", "replaces_atom": 37, "counts_as_the_interface": false, "energy_eV": {"r2SCAN": 0.0, "HSE06": 0.0}}, {"relaxed_in": "r2SCAN", "place": "the fifth atomic layer of Si", "sort": "in place of Si", "height_over_the_boundary_A": -8.7, "neighbours": "4 Si at 2.57 to 2.59 Å", "replaces_atom": 55, "counts_as_the_interface": false, "energy_eV": {"r2SCAN": 0.0}}, {"relaxed_in": "r2SCAN", "place": "the third atomic layer of Si", "sort": "in place of Si", "height_over_the_boundary_A": -4.8, "neighbours": "4 Si at 2.57 to 2.59 Å", "replaces_atom": 67, "counts_as_the_interface": true, "energy_eV": {"r2SCAN": 0.0, "HSE06": 0.0}, "band_offset_shift_eV": {"r2SCAN": -0.01, "HSE06": -0.01}}, {"relaxed_in": "r2SCAN", "place": "the second atomic layer of Si", "sort": "in place of Si", "height_over_the_boundary_A": -2.9, "neighbours": "4 Si at 2.57 to 2.59 Å", "replaces_atom": 73, "counts_as_the_interface": true, "energy_eV": {"r2SCAN": 0.03}, "band_offset_shift_eV": {"r2SCAN": -0.01}}, {"relaxed_in": "r2SCAN", "place": "the first atomic layer of Si", "sort": "in place of Si", "height_over_the_boundary_A": -1.0, "neighbours": "3 Si at 2.56 to 2.58 Å and 1 Ge at 2.62 Å", "replaces_atom": 79, "counts_as_the_interface": true, "energy_eV": {"r2SCAN": 0.03}, "band_offset_shift_eV": {"r2SCAN": -0.01}}, {"relaxed_in": "r2SCAN", "place": "the first atomic layer of Ge", "sort": "in place of Ge", "height_over_the_boundary_A": 1.0, "neighbours": "1 Si at 2.59 Å and 3 Ge at 2.59 to 2.62 Å", "replaces_atom": 85, "counts_as_the_interface": true, "energy_eV": {"r2SCAN": 0.01}, "band_offset_shift_eV": {"r2SCAN": -0.02}}, {"relaxed_in": "r2SCAN", "place": "the second atomic layer of Ge", "sort": "in place of Ge", "height_over_the_boundary_A": 3.1, "neighbours": "4 Ge at 2.58 to 2.62 Å", "replaces_atom": 91, "counts_as_the_interface": true, "energy_eV": {"r2SCAN": 0.0, "HSE06": 0.02}, "band_offset_shift_eV": {"r2SCAN": null, "HSE06": null}}, {"relaxed_in": "r2SCAN", "place": "the interior of Ge", "sort": "in place of Ge", "height_over_the_boundary_A": 13.3, "neighbours": "4 Ge at 2.58 to 2.63 Å", "replaces_atom": 121, "counts_as_the_interface": false, "energy_eV": {"r2SCAN": 0.01, "HSE06": 0.02}}], "change_in_an_electrons_potential_energy": {"about": "In r²SCAN, with the dopant on that lowest site: the median over the other atoms in slices of 4 Å, against the deep atoms of Si.", "height_over_the_boundary_A": [-25, -21, -17, -13, -10, -6, -2, 2, 6, 10, 14, 18, 23, 27], "eV": [0.0, 0.0, 0.0, -0.01, 0.0, 0.01, 0.0, -0.01, 0.0, 0.0, 0.0, 0.0, 0.0, 0.0]}, "why_null": ["For a shift in sites: the doped cell has a partly filled band or bent bands, so that the shift depends on where it's read."], "structures": {"about": "Cartesian positions in Å, both relaxed in r²SCAN. The doped one has the lowest site at the interface, and began from PET-MAD's relaxed structure. Atoms count from 1.", "cell": [[6.668, 0.0, 0.0], [0.0, 9.4299, 0.0], [0.0, 0.0, 55.6069]], "boundary_z": 26.69, "clean": ["Si -0.008 0.008 0.714", "Si 2.214 3.151 0.714", "Si 4.436 6.295 0.714", "Si 4.455 8.639 0.714", "Si 0.010 2.352 0.714", "Si 2.232 5.495 0.714", "Si 1.113 8.643 2.623", "Si 3.336 2.357 2.623", "Si 5.559 5.500 2.623", "Si 3.331 0.003 2.623", "Si 5.554 3.147 2.623", "Si 1.109 6.290 2.623", "Si 4.445 8.645 4.545", "Si -0.001 2.358 4.545", "Si 2.222 5.502 4.545", "Si -0.001 0.001 4.545", "Si 2.222 3.145 4.545", "Si 4.444 6.288 4.545", "Si 3.334 0.001 6.469", "Si 5.557 3.144 6.469", "Si 1.111 6.287 6.470", "Si 1.111 8.645 6.469", "Si 3.333 2.359 6.469", "Si 5.556 5.502 6.469", "Si -0.001 0.000 8.394", "Si 2.222 3.144 8.394", "Si 4.445 6.287 8.394", "Si 4.444 8.645 8.394", "Si -0.001 2.358 8.394", "Si 2.222 5.501 8.394", "Si 1.110 8.644 10.318", "Si 3.333 2.358 10.318", "Si 5.556 5.501 10.318", "Si 3.333 0.000 10.319", "Si 5.556 3.143 10.319", "Si 1.111 6.287 10.319", "Si 4.444 8.644 12.243", "Si -0.001 2.357 12.243", "Si 2.222 5.501 12.243", "Si 0.000 0.000 12.243", "Si 2.223 3.144 12.243", "Si 4.445 6.287 12.243", "Si 3.333 0.000 14.168", "Si 5.556 3.143 14.168", "Si 1.110 6.286 14.168", "Si 1.110 8.644 14.168", "Si 3.332 2.357 14.168", "Si 5.555 5.501 14.168", "Si -0.001 0.000 16.092", "Si 2.222 3.143 16.092", "Si 4.445 6.287 16.092", "Si 4.444 8.644 16.092", "Si -0.001 2.357 16.092", "Si 2.222 5.501 16.092", "Si 1.110 8.644 18.017", "Si 3.333 2.357 18.017", "Si 5.555 5.500 18.017", "Si 3.333 0.000 18.017", "Si 5.556 3.143 18.016", "Si 1.111 6.286 18.017", "Si 4.444 8.644 19.941", "Si -0.001 2.357 19.941", "Si 2.221 5.500 19.941", "Si -0.001 -0.001 19.941", "Si 2.222 3.143 19.941", "Si 4.444 6.286 19.941", "Si 3.334 0.000 21.865", "Si 5.556 3.143 21.866", "Si 1.110 6.287 21.866", "Si 1.111 8.644 21.865", "Si 3.334 2.357 21.865", "Si 5.556 5.500 21.865", "Si -0.004 0.001 23.787", "Si 2.219 3.144 23.787", "Si 4.442 6.288 23.787", "Si 4.447 8.641 23.787", "Si 0.001 2.354 23.787", "Si 2.224 5.498 23.788", "Si 1.119 8.637 25.697", "Si 3.342 2.350 25.696", "Si 5.565 5.492 25.696", "Si 3.324 0.006 25.696", "Si 5.546 3.148 25.696", "Si 1.101 6.293 25.696", "Ge 4.414 8.664 27.679", "Ge -0.031 2.378 27.678", "Ge 2.192 5.520 27.678", "Ge 0.029 -0.022 27.678", "Ge 2.251 3.121 27.678", "Ge 4.474 6.265 27.678", "Ge 3.356 -0.017 29.737", "Ge 5.579 3.126 29.737", "Ge 1.133 6.270 29.737", "Ge 1.086 8.660 29.737", "Ge 3.309 2.374 29.737", "Ge 5.531 5.516 29.737", "Ge 0.020 -0.015 31.788", "Ge 2.242 3.128 31.788", "Ge 4.465 6.271 31.787", "Ge 4.422 8.659 31.788", "Ge -0.024 2.372 31.788", "Ge 2.199 5.515 31.788", "Ge 1.089 8.659 33.836", "Ge 3.311 2.373 33.836", "Ge 5.534 5.515 33.836", "Ge 3.354 -0.014 33.837", "Ge 5.576 3.128 33.837", "Ge 1.131 6.272 33.836", "Ge 4.422 8.659 35.885", "Ge -0.023 2.372 35.886", "Ge 2.199 5.515 35.885", "Ge 0.019 -0.015 35.885", "Ge 2.242 3.128 35.885", "Ge 4.465 6.272 35.885", "Ge 3.354 -0.015 37.935", "Ge 5.577 3.128 37.935", "Ge 1.131 6.272 37.934", "Ge 1.089 8.659 37.934", "Ge 3.311 2.372 37.935", "Ge 5.533 5.516 37.934", "Ge 0.020 -0.015 39.984", "Ge 2.243 3.128 39.984", "Ge 4.465 6.272 39.984", "Ge 4.423 8.659 39.984", "Ge -0.023 2.372 39.984", "Ge 2.199 5.515 39.984", "Ge 1.089 8.659 42.033", "Ge 3.311 2.372 42.033", "Ge 5.534 5.515 42.033", "Ge 3.354 -0.015 42.033", "Ge 5.577 3.128 42.033", "Ge 1.131 6.272 42.033", "Ge 4.423 8.659 44.082", "Ge -0.022 2.372 44.082", "Ge 2.200 5.516 44.082", "Ge 0.021 -0.015 44.083", "Ge 2.243 3.128 44.082", "Ge 4.466 6.272 44.082", "Ge 3.355 -0.015 46.131", "Ge 5.578 3.128 46.132", "Ge 1.132 6.272 46.132", "Ge 1.090 8.659 46.132", "Ge 3.312 2.372 46.131", "Ge 5.534 5.515 46.131", "Ge 0.022 -0.014 48.181", "Ge 2.244 3.128 48.180", "Ge 4.466 6.272 48.180", "Ge 4.424 8.659 48.180", "Ge -0.021 2.373 48.180", "Ge 2.201 5.516 48.180", "Ge 1.091 8.659 50.229", "Ge 3.313 2.373 50.229", "Ge 5.535 5.516 50.229", "Ge 3.356 -0.015 50.229", "Ge 5.579 3.128 50.229", "Ge 1.133 6.271 50.229", "Ge 4.422 8.661 52.279", "Ge -0.023 2.374 52.279", "Ge 2.199 5.518 52.279", "Ge 0.024 -0.016 52.279", "Ge 2.247 3.127 52.279", "Ge 4.469 6.270 52.279", "Ge 3.365 -0.020 54.339", "Ge 5.587 3.122 54.339", "Ge 1.142 6.266 54.339", "Ge 1.082 8.665 54.339", "Ge 3.305 2.379 54.339", "Ge 5.527 5.522 54.339"], "doped": ["Si 0.007 0.004 0.681", "Si 2.230 3.147 0.682", "Si 4.452 6.290 0.682", "Si 4.473 8.633 0.680", "Si 0.027 2.347 0.682", "Si 2.250 5.490 0.681", "Si 1.132 8.638 2.585", "Si 3.354 2.352 2.587", "Si 5.577 5.495 2.587", "Si 3.348 -0.001 2.584", "Si 5.571 3.142 2.587", "Si 1.125 6.285 2.586", "Si 4.463 8.639 4.501", "Si 0.018 2.353 4.505", "Si 2.240 5.496 4.505", "Si 0.016 -0.003 4.503", "Si 2.239 3.140 4.505", "Si 4.462 6.283 4.505", "Si 3.351 -0.004 6.420", "Si 5.574 3.139 6.426", "Si 1.128 6.283 6.426", "Si 1.129 8.640 6.423", "Si 3.351 2.353 6.426", "Si 5.574 5.496 6.426", "Si 0.017 -0.004 8.344", "Si 2.240 3.139 8.349", "Si 4.462 6.282 8.347", "Si 4.463 8.639 8.338", "Si 0.018 2.352 8.348", "Si 2.240 5.496 8.348", "Si 1.129 8.639 10.264", "Si 3.351 2.353 10.270", "Si 5.574 5.495 10.269", "Si 3.350 -0.004 10.254", "Si 5.574 3.138 10.270", "Si 1.128 6.282 10.269", "Si 4.464 8.638 12.169", "Si 0.017 2.352 12.193", "Si 2.239 5.495 12.191", "Si 0.017 -0.006 12.185", "Si 2.239 3.139 12.194", "Si 4.461 6.281 12.190", "Si 3.350 -0.005 14.080", "Si 5.573 3.139 14.115", "Si 1.128 6.279 14.114", "Si 1.131 8.635 14.104", "Si 3.350 2.353 14.117", "Si 5.572 5.495 14.114", "Si 0.017 -0.005 16.022", "Si 2.239 3.138 16.045", "Si 4.460 6.279 16.038", "Si 4.465 8.639 15.988", "Si 0.018 2.345 16.034", "Si 2.237 5.496 16.041", "Si 1.136 8.650 17.942", "Si 3.347 2.356 17.975", "Si 5.577 5.469 17.954", "Si 3.347 -0.002 17.889", "Si 5.578 3.121 17.961", "Si 1.118 6.299 17.955", "Si 4.519 8.572 19.709", "Si -0.001 2.357 19.910", "Si 2.218 5.533 19.885", "Si 0.008 -0.005 19.857", "Si 2.213 3.184 19.883", "Si 4.472 6.242 19.876", "Pb 3.345 -0.006 21.853", "Si 5.574 3.170 21.845", "Si 1.107 6.265 21.846", "Si 0.910 8.582 21.848", "Si 3.325 2.568 21.845", "Si 5.568 5.505 21.845", "Si 0.002 -0.002 23.836", "Si 2.208 3.187 23.804", "Si 4.466 6.244 23.812", "Si 4.520 8.569 23.995", "Si 0.000 2.355 23.779", "Si 2.218 5.532 23.805", "Si 1.142 8.643 25.734", "Si 3.353 2.350 25.696", "Si 5.583 5.461 25.718", "Si 3.334 0.005 25.795", "Si 5.565 3.126 25.712", "Si 1.103 6.306 25.718", "Ge 4.432 8.660 27.753", "Ge -0.016 2.366 27.697", "Ge 2.203 5.519 27.691", "Ge 0.043 -0.026 27.712", "Ge 2.264 3.119 27.683", "Ge 4.485 6.260 27.690", "Ge 3.372 -0.022 29.796", "Ge 5.591 3.124 29.750", "Ge 1.147 6.263 29.752", "Ge 1.106 8.652 29.763", "Ge 3.323 2.368 29.746", "Ge 5.544 5.514 29.749", "Ge 0.036 -0.020 31.807", "Ge 2.257 3.122 31.796", "Ge 4.480 6.267 31.801", "Ge 4.441 8.653 31.833", "Ge -0.008 2.368 31.798", "Ge 2.215 5.509 31.801", "Ge 1.106 8.654 33.852", "Ge 3.327 2.368 33.845", "Ge 5.550 5.509 33.846", "Ge 3.368 -0.018 33.869", "Ge 5.592 3.123 33.845", "Ge 1.146 6.267 33.847", "Ge 4.441 8.652 35.907", "Ge -0.007 2.368 35.892", "Ge 2.216 5.512 35.893", "Ge 0.036 -0.019 35.897", "Ge 2.257 3.125 35.891", "Ge 4.481 6.266 35.893", "Ge 3.369 -0.018 37.948", "Ge 5.592 3.124 37.938", "Ge 1.147 6.267 37.939", "Ge 1.106 8.654 37.942", "Ge 3.327 2.368 37.938", "Ge 5.551 5.510 37.939", "Ge 0.036 -0.018 39.987", "Ge 2.259 3.125 39.984", "Ge 4.481 6.268 39.984", "Ge 4.441 8.654 39.991", "Ge -0.006 2.368 39.984", "Ge 2.217 5.511 39.985", "Ge 1.106 8.654 42.032", "Ge 3.328 2.369 42.030", "Ge 5.551 5.512 42.030", "Ge 3.370 -0.018 42.034", "Ge 5.593 3.125 42.029", "Ge 1.148 6.268 42.030", "Ge 4.441 8.655 44.078", "Ge -0.006 2.369 44.075", "Ge 2.218 5.512 44.076", "Ge 0.037 -0.018 44.076", "Ge 2.259 3.125 44.075", "Ge 4.482 6.269 44.075", "Ge 3.371 -0.018 46.122", "Ge 5.593 3.125 46.120", "Ge 1.148 6.268 46.120", "Ge 1.107 8.655 46.121", "Ge 3.328 2.368 46.120", "Ge 5.551 5.512 46.120", "Ge 0.037 -0.017 48.165", "Ge 2.259 3.126 48.165", "Ge 4.482 6.269 48.165", "Ge 4.441 8.655 48.166", "Ge -0.005 2.369 48.165", "Ge 2.218 5.512 48.165", "Ge 1.107 8.655 50.209", "Ge 3.329 2.369 50.209", "Ge 5.552 5.512 50.209", "Ge 3.371 -0.018 50.210", "Ge 5.594 3.125 50.209", "Ge 1.148 6.269 50.209", "Ge 4.439 8.657 52.255", "Ge -0.006 2.371 52.255", "Ge 2.216 5.514 52.255", "Ge 0.040 -0.019 52.255", "Ge 2.262 3.124 52.256", "Ge 4.485 6.267 52.256", "Ge 3.380 -0.024 54.310", "Ge 5.603 3.120 54.311", "Ge 1.157 6.263 54.310", "Ge 1.099 8.661 54.310", "Ge 3.322 2.375 54.311", "Ge 5.544 5.518 54.311"]}, "run_times": ["r²SCAN relaxation in our DFT code, 21 runs (168 atoms): 146 to 472 s each on 16 vCPUs (AMD EPYC).", "search of the dopant's sites with the learned potential PET-MAD (168 atoms): 321 s on 16 vCPUs (Intel Xeon).", "r²SCAN single point in our DFT code, 20 runs (2 to 168 atoms): 4 to 501 s each on 16 vCPUs (AMD EPYC, Intel Xeon).", "r²SCAN single point in our DFT code, 13 runs (168 to 336 atoms): 218 to 723 s each on 32 vCPUs (AMD EPYC).", "HSE06 single point in our DFT code, 5 runs (168 atoms): 171 to 247 s each on 60 vCPUs (AMD EPYC, Intel Xeon).", "HSE06 single point in our DFT code, 5 runs (168 atoms): 75 to 126 s each on 32 vCPUs (AMD EPYC).", "HSE06 single point in our DFT code, 2 runs (2 atoms): 7 to 10 s each on 16 vCPUs (AMD EPYC).", "r²SCAN relaxation in our DFT code, 4 runs (336 atoms): 156 to 284 s each on 32 vCPUs (AMD EPYC).", "r²SCAN band edges of a bulk crystal in our DFT code, 4 runs (2 atoms): 4 to 11 s each on 16 vCPUs (AMD EPYC).", "HSE06 band edges of a bulk crystal in our DFT code, 2 runs (2 atoms): 6 to 9 s each on 16 vCPUs (AMD EPYC)."]}